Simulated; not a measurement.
{"series": "Interstitials at interface 1, in a stack of amorphous HfO₂ between TaN(001) electrodes with 4.8 more O per nm², by the element", "what_changes": "the element", "about": "These values are gathered from the members' own records, and the series may have further members that aren't given here. A pair of members is compared in the methods that have both. The methods disagree on it if two put it in opposite orders, each by more than any stated margin, and it's otherwise too close to tell if one is within that margin. Signs are counted likewise. A percentage is null where the mean size is within the margin. Agreement between methods doesn't show that they're right.", "quantities": [{"quantity": "the formation energy at the electrode's Fermi level, with atoms from their elements, in eV", "methods_and_checks": ["Plane-wave PAW DFT, with waves that fade out about a cutoff of 510 eV and end at 561, a shifted 2×2×1 k-mesh and 0.2 eV of Gaussian smearing, extrapolated to none. The meta-GGA r²SCAN relaxed all the atoms, and so did the screened hybrid HSE06 for a defect that was put over 3.5 Å into the oxide. The other values, with the meta-GGA LAK's and the GGA PBEsol's, are single points on r²SCAN's structures. Each functional's last run had a search for lower electronic states, and a free spin unless a note says otherwise. A hybrid gives the oxide the widest gap of these, and is the least suited to the metal. Against 10 measured barriers for electrons, in stacks with stoichiometric interfaces, HSE06 was 1.34 eV off on average (42% of their size), mostly too low. That failed our check, as it did no better between like cases than predicting no change. Against 8 measured barriers for electrons, in stacks with oxidised interfaces, HSE06 was 0.80 eV off on average (25% of their size), mostly too low. That failed our check, as it did no better between like cases than predicting no change. A defect's shift of the barrier had the measured sign in 9 of 9 cases in HSE06, as a median over sites, though 7 of those medians were under 0.1 eV. No formation energy or size of a shift was checked. The cell is neutral, so any charge on the defect comes from the electrodes, whose Fermi level sets it. Every value is for this cell's 8.0 × 10¹³ defects per cm², with no correction to a lone defect. Inside the oxide that density favours smaller charges, lowers a positive defect's levels and raises a negative one's. No value has vibrations or temperature. "], "members": [{"member": "H, 1.8 Å from the electrode's outer plane at interface 1", "HSE06": 0.34, "LAK": 0.26, "r²SCAN": 0.28, "PBEsol": 0.22}, {"member": "N, 1.6 Å from the electrode's outer plane at interface 1", "note": "The barrier's shift is this form's, and not the defect's in general. In r²SCAN another form is 0.06 eV higher, and at this cell's density shifts it by +0.21 eV instead of +0.07.", "HSE06": 0.55, "LAK": 0.09, "r²SCAN": 0.14, "PBEsol": 0.45}, {"member": "O, 2.2 Å from the electrode's outer plane at interface 1", "HSE06": -3.2, "LAK": -3.38, "r²SCAN": -3.46, "PBEsol": -3.22}], "agreement": {"margin": 0.05, "all methods": {"on_each_member's_sign": {"agree": 3, "disagree": 0}, "on_each_pair's_order": {"agree": 2, "disagree": 1}}, "LAK against HSE06": {"on_each_member's_sign": {"agree": 3, "disagree": 0}, "on_each_pair's_order": {"agree": 2, "disagree": 1}, "mean_difference": -0.24, "mean_absolute_difference_as_percent_of_the_mean_size": 17.6, "mean_absolute_difference_in_changes_between_members_as_percent_of_their_mean_size": 10.1}, "r²SCAN against HSE06": {"on_each_member's_sign": {"agree": 3, "disagree": 0}, "on_each_pair's_order": {"agree": 2, "disagree": 1}, "mean_difference": -0.243, "mean_absolute_difference_as_percent_of_the_mean_size": 17.8, "mean_absolute_difference_in_changes_between_members_as_percent_of_their_mean_size": 9.3}, "PBEsol against HSE06": {"on_each_member's_sign": {"agree": 3, "disagree": 0}, "on_each_pair's_order": {"agree": 3, "disagree": 0}, "mean_difference": -0.08, "mean_absolute_difference_as_percent_of_the_mean_size": 5.9, "mean_absolute_difference_in_changes_between_members_as_percent_of_their_mean_size": 2.7}}}, {"quantity": "the shift of the electron barrier at the nearer interface, in eV", "methods_and_checks": ["Plane-wave PAW DFT, with waves that fade out about a cutoff of 510 eV and end at 561, a shifted 2×2×1 k-mesh and 0.2 eV of Gaussian smearing, extrapolated to none. The meta-GGA r²SCAN relaxed all the atoms, and so did the screened hybrid HSE06 for a defect that was put over 3.5 Å into the oxide. The other values, with the meta-GGA LAK's and the GGA PBEsol's, are single points on r²SCAN's structures. Each functional's last run had a search for lower electronic states, and a free spin unless a note says otherwise. A hybrid gives the oxide the widest gap of these, and is the least suited to the metal. Against 10 measured barriers for electrons, in stacks with stoichiometric interfaces, HSE06 was 1.34 eV off on average (42% of their size), mostly too low. That failed our check, as it did no better between like cases than predicting no change. Against 8 measured barriers for electrons, in stacks with oxidised interfaces, HSE06 was 0.80 eV off on average (25% of their size), mostly too low. That failed our check, as it did no better between like cases than predicting no change. A defect's shift of the barrier had the measured sign in 9 of 9 cases in HSE06, as a median over sites, though 7 of those medians were under 0.1 eV. No formation energy or size of a shift was checked. The cell is neutral, so any charge on the defect comes from the electrodes, whose Fermi level sets it. Every value is for this cell's 8.0 × 10¹³ defects per cm², with no correction to a lone defect. Inside the oxide that density favours smaller charges, lowers a positive defect's levels and raises a negative one's. No value has vibrations or temperature. "], "members": [{"member": "H, 1.8 Å from the electrode's outer plane at interface 1", "HSE06": 0.07, "LAK": 0.06, "r²SCAN": 0.06, "PBEsol": 0.07}, {"member": "N, 1.6 Å from the electrode's outer plane at interface 1", "note": "The barrier's shift is this form's, and not the defect's in general. In r²SCAN another form is 0.06 eV higher, and at this cell's density shifts it by +0.21 eV instead of +0.07.", "HSE06": 0.07, "LAK": 0.07, "r²SCAN": 0.07, "PBEsol": 0.08}, {"member": "O, 2.2 Å from the electrode's outer plane at interface 1", "HSE06": 0.13, "LAK": 0.13, "r²SCAN": 0.13, "PBEsol": 0.12}], "agreement": {"margin": 0.02, "all methods": {"on_each_member's_sign": {"agree": 3, "disagree": 0}, "on_each_pair's_order": {"agree": 2, "disagree": 0, "too_close_to_tell": 1}}, "LAK against HSE06": {"on_each_member's_sign": {"agree": 3, "disagree": 0}, "on_each_pair's_order": {"agree": 2, "disagree": 0, "too_close_to_tell": 1}, "mean_difference": -0.00333, "mean_absolute_difference_as_percent_of_the_mean_size": 3.7, "mean_absolute_difference_in_changes_between_members_as_percent_of_their_mean_size": 16.7}, "r²SCAN against HSE06": {"on_each_member's_sign": {"agree": 3, "disagree": 0}, "on_each_pair's_order": {"agree": 2, "disagree": 0, "too_close_to_tell": 1}, "mean_difference": -0.00333, "mean_absolute_difference_as_percent_of_the_mean_size": 3.7, "mean_absolute_difference_in_changes_between_members_as_percent_of_their_mean_size": 16.7}, "PBEsol against HSE06": {"on_each_member's_sign": {"agree": 3, "disagree": 0}, "on_each_pair's_order": {"agree": 2, "disagree": 0, "too_close_to_tell": 1}, "mean_difference": 0.0, "mean_absolute_difference_as_percent_of_the_mean_size": 7.4, "mean_absolute_difference_in_changes_between_members_as_percent_of_their_mean_size": 33.3}}}]}